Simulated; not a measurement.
{"formula": "Fr2PdTe2", "space_group": "Immm", "property": "spin–orbit splittings at the band edges", "method": {"name": "r²SCAN with spin–orbit coupling", "program": "dft", "known_error": "In our tests on 11 semiconductors with no atom heavier than tellurium, r²SCAN's split-off energies were typically 5% under the measured ones (in Carrier and Wei, arXiv:cond-mat/0403409), while its gaps are usually too narrow, and its spin splittings have had only one test against measurement (Sakano et al., arXiv:1205.3005)."}, "notes": ["The bands, and so the gap, were made self-consistent with spin–orbit coupling, with no atom moved.", "The crystal has an inversion, which with time reversal keeps every level twofold, so no band's spins are split.", "Coordinates of k are in the reciprocal axes of the conventional cell.", "The remaining notes are on the crystal's structure and ground state.", "Nearly all the compounds of Fr from which the hull is built are copies of like elements' compounds, so a missing competing phase is likelier than usual.", "Without spin–orbit coupling, a narrow gap in r²SCAN+rVV10 of a compound of Sb, Te, Hg or Tl can be too wide as well as too narrow."], "values": {"r²SCAN_gap_without_the_coupling_eV": 0.94, "r²SCAN_gap_with_the_coupling_eV": 0.86, "valence_top_at": "near k = (0, 0, 0.19)", "conduction_bottom_at": "near k = (0.26, 0.51, 0)", "valence_spin_splitting_meV": 0, "valence_spin_splitting_coefficient_α_eV_Å": 0, "conduction_spin_splitting_meV": 0, "conduction_spin_splitting_coefficient_α_eV_Å": 0}, "structure": {"cell": {"a": 4.092, "b": 8.4, "c": 11.405}, "sites": [["Fr", "4i", 0, 0, 0.3044], ["Pd", "2b", 0, 0.5, 0.5], ["Te", "4g", 0, 0.2044, 0]], "relaxed_in": "r²SCAN+rVV10", "starting_structure": "a guess, made by putting other elements into another crystal's structure, with its cell estimated from like compounds, by learned potentials and a fit to DFT's volumes"}, "ground_state": {"method": "r²SCAN+rVV10", "program": "dft", "energy_above_hull_meV_per_atom": 0, "magnetic_order": "none"}, "notes_on_the_results": {"notes": ["Without the coupling, neither edge is a threefold level that lies clear of the other bands, so no split-off energy is given."]}, "run_times": {"this_property": ["r²SCAN single point, 2 runs (5 atoms): 7 s (48 k-points) and 18 s (288 k-points) on 4 vCPUs (AMD EPYC).", "r²SCAN single point with band energies, 3 runs (5 atoms, 48 k-points): from 12 s (bands at 55 k-points) to 14 s (bands at 72 k-points) on 4 vCPUs (AMD EPYC), summing to 39 s.", "r²SCAN+SOC single point with band energies (5 atoms, 48 k-points, with a search for the band edges over many further k-points): 99 s on 16 vCPUs (Intel Xeon).", "Together these used 31 vCPU-minutes."]}}